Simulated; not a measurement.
{"formula": "Ni2RhPd", "space_group": "Pmmm", "property": "relaxed structure and formation energy", "method": {"name": "r²SCAN", "program": "dft", "known_error": "On magnetic metals in our tests, it missed measured formation enthalpies by 0.08 eV per atom and volumes by 2% on average. Its competing phases and elements may have used any of our builds. Put on one zero, their energies agreed within 0.13 meV per atom in nine of ten, but about one magnetic run in fifty ended in another state."}, "notes": ["A learned potential took the relaxation's first steps, and DFT finished it. No distortion of lower symmetry was looked for, except any that an order of spins or orbitals brings, so the crystal may be unstable against one.", "The hull is built from a list of measured and predicted phases of these elements, in the same method. Most of those were relaxed by a learned potential and then loosely by DFT, which in a few left the potential's cell as it was.", "In our tests the cohesive energies of 22 transition metals missed by 0.4 eV per atom on average, and a compound carries its elements' errors in proportion.", "The states at the Fermi level are averaged over about 0.1 eV.", "The formation energy is relative to ferromagnetic fcc Ni, fcc Rh and fcc Pd (ferromagnetic in r²SCAN, unlike the real metal; the moments lower that metal by about 10 meV per Pd atom).", "Our list of phases has no other structure of this formula, so none was compared.", "The calculation leaves out spin–orbit coupling, which is strong on Rh, and can change or remove the moments, and with them the order and any gap.", "r²SCAN can give a metal moments that are too large, or that the real one lacks, and can choose the wrong order."], "values": {"formation_energy_eV_per_atom": 0.031, "energy_above_hull_meV_per_atom": 40, "cohesive_energy_eV_per_atom": 4.68, "band_gap_eV": 0.0, "states_at_fermi_level_per_eV_per_atom": 0.93, "unenhanced_sommerfeld_coefficient_mJ_per_K2_per_mol_of_atoms": 2.19, "density_g_per_cm3": 10.7, "volume_Å3_per_atom": 12.67, "magnetic_order": "ferromagnetic", "kind_of_order_is_decided_in_this_method": true, "net_moment_μB_per_formula_unit": 3.06, "dimensions_of_bonding": 3, "is_polar": false, "nearest_neighbours_Å": {"Ni–Ni": 2.56, "Ni–Rh": 2.57, "Ni–Pd": 2.63}, "neighbours": {"Ni": "4 Ni (1 at 2.56, 2 at 2.65 and 1 at 2.78 Å), 4 Rh at 2.57 Å and 4 Pd at 2.63 Å [cuboctahedron]", "Rh": "8 Ni at 2.57 Å, 2 Rh at 2.65 Å and 2 Pd at 2.67 Å [cuboctahedron]", "Pd": "8 Ni at 2.63 Å, 2 Pd at 2.65 Å and 2 Rh at 2.67 Å [cuboctahedron]"}, "lowest_mixture_of_other_formulas": [{"formula": "Ni4Rh", "space_group": "I4/m", "share_of_atoms": 0.521, "formation_energy_eV_per_atom": -0.002, "structure_is_from": "Alexandria"}, {"formula": "NiPd3", "space_group": "P4/mmm", "share_of_atoms": 0.333, "formation_energy_eV_per_atom": -0.023, "structure_is_by_analogy": true}, {"formula": "Rh", "share_of_atoms": 0.146}], "energy_above_that_mixture_meV_per_atom": 40}, "structure": {"cell": {"a": 2.646, "b": 3.585, "c": 5.344}, "sites": [["Ni", "2q", 0, 0, 0.2396], ["Rh", "1f", 0.5, 0.5, 0], ["Pd", "1h", 0.5, 0.5, 0.5]], "relaxed_in": "r²SCAN", "before_relaxation": {"source": "a calculated one from the Alexandria database", "space_group": "Pmmm", "cell": {"a": 2.678, "b": 3.617, "c": 5.41}, "sites": [["Ni", "2q", 0, 0, 0.2391], ["Rh", "1f", 0.5, 0.5, 0], ["Pd", "1h", 0.5, 0.5, 0.5]]}}, "run_times": {"relaxation_and_ground_state": ["The learned potential PET-OMat, first guess at the structure, which DFT may not use (4 atoms): 8 s on 4 vCPUs (Intel Xeon).", "r²SCAN single point, 23 runs: from 5 s (4 atoms, 600 k-points, light settings) to 61 s (8 atoms, 320 k-points, spin-polarised, light settings) on 4 vCPUs, summing to 7.6 min.", "r²SCAN single point, 2 runs (8 atoms, 840 k-points, spin-polarised): 11 to 21 s each on 16 vCPUs.", "r²SCAN relaxation, 5 runs (spin-polarised): from 8 s (4 atoms, 700 k-points, 4 steps) to 29 s (4 atoms, 4,200 k-points, 4 steps) on 16 vCPUs, summing to 83 s.", "r²SCAN single point with band energies (4 atoms, 4,200 k-points, bands at 640 k-points, spin-polarised): 29 s on 16 vCPUs (Intel Xeon).", "Together these used 69 vCPU-minutes."]}}